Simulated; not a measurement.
{"material": "amorphous Sc₀.₆Zr₀.₄O₁.₄₆N₀.₁₆ on GaN", "family": "amorphous insulators on GaN and silicon carbide", "design": {"channel": "GaN", "host": "Sc", "guest": "Zr", "share": 0.4, "nitrogen": 0.1}, "what": "one periodic stack of amorphous Sc₀.₆Zr₀.₄O₁.₄₆N₀.₁₆ and GaN(0001), with two interfaces", "formula": "Ga120Sc26Zr17H18N128O70", "method": "Quenched from the melt with the learned potential PET-MAD, and partly relaxed in r²SCAN with the channel's inner planes held. The barriers use this stack's line-up, HSE06 edges for the channel, and dielectric-dependent PBE0 edges for the vibrating glass. The channel is two mirrored halves, whose backs are capped with hydrogen and face each other across a gap.", "check_against_measurements": {"summary": "Barriers for holes were compared with 18 photoemission values from three groups, mostly of simple oxides on GaN. A change of insulator within one group's values was 0.63 eV off, against 1.03 eV for predicting no change, but among the metal oxides alone it was hardly better than predicting no change. Barriers for electrons failed the same check (1.6 eV off, no better than no change), and oxynitrides, the interface's own dipole and the other properties are unchecked.", "properties": {"barrier for holes": {"bar": "missed, with an error in a change of 0.63 eV, where 0.5 was allowed and predicting no change gives 1.03", "least_change_taken_as_resolved": "0.65 eV"}}, "failed": {"barrier for electrons": "an error in a change of 1.63 eV, against a bar of 0.50 and 1.60 for predicting no change"}}, "known_limit": "Against 12 measured cases on GaN and SiC, ten of this method's conduction edges were within about 0.8 eV, as often high as low. MgO's was about 3 eV too low, and that of an oxide of Al and Ti 1.5 eV too high. So a change in the barrier for electrons between insulators was no better than predicting none.", "caveats": ["By our own rule, a cell is partly crystallised if its cations' strongest Bragg peak is over half a perfect crystal's. Glassy ones have 0.15 to 0.4 of it, and some lie between.", "The hybrid's gaps of these glasses can miss those of real films by about 2 eV either way. Silica's is 9.9 eV against a measured 8.9 (Afanas'ev and Stesmans, 2000), and MgO's barriers on GaN are 2.3 eV for holes and 0.1 for electrons, against a measured 1.2 and 2.8 (Supardan and colleagues, 2019)."], "quench_ps": 13.8, "partly_crystallised": false, "strongest_bragg_peak_of_the_cations": 0.259, "barriers_ev": {"electrons": 1.411, "holes": 0.191}, "r2scan_gap_at_one_k_point_ev": 1.964, "largest_force_left_ev_angstrom": 0.153, "structure_from_learned_potential": {"lattice_angstrom": [[9.567, 5.524, 0.0], [-9.567, 5.524, 0.0], [0.0, 0.0, 45.023]], "sites_fractional": [["Ga", 0.0009, 0.5011, 0.6155], ["Ga", 0.167, 0.8361, 0.6234], ["Ga", 0.0015, 0.0009, 0.6237], ["Ga", 0.1675, 0.3341, 0.6241], ["Ga", 0.3342, 0.6693, 0.6253], ["Ga", 0.3324, 0.1671, 0.6226], ["Ga", 0.4981, 0.5034, 0.6231], ["Ga", 0.6677, 0.8345, 0.6241], ["Ga", 0.502, 0.0014, 0.6227], ["Ga", 0.6634, 0.3332, 0.6222], ["Ga", 0.8331, 0.6705, 0.6252], ["Ga", 0.8338, 0.1673, 0.6223], ["N", 0.1675, 0.6698, 0.6091], ["N", 0.3348, 0.0009, 0.609], ["N", 0.166, 0.166, 0.6086], ["N", 0.3329, 0.5029, 0.6087], ["N", 0.5022, 0.8351, 0.6093], ["N", 0.498, 0.3361, 0.6089], ["N", 0.6673, 0.668, 0.6097], ["N", 0.8342, 0.0, 0.6093], ["N", 0.6673, 0.1684, 0.6084], ["N", 0.8327, 0.5029, 0.6099], ["N", 0.999, 0.8331, 0.6094], ["N", 0.0, 0.3338, 0.6084], ["Ga", 0.1694, 0.6691, 0.5649], ["Ga", 0.3339, 0.0004, 0.5655], ["Ga", 0.1665, 0.1664, 0.5656], ["Ga", 0.3334, 0.5005, 0.5658], ["Ga", 0.5006, 0.8333, 0.5659], ["Ga", 0.499, 0.3338, 0.5654], ["Ga", 0.6666, 0.667, 0.566], ["Ga", 0.8333, 0.9992, 0.5657], ["Ga", 0.6665, 0.1664, 0.5653], ["Ga", 0.8316, 0.5008, 0.565], ["Ga", 0.9997, 0.8335, 0.5659], ["Ga", 0.0004, 0.3316, 0.5646], ["N", 0.0, 0.5, 0.5513], ["N", 0.1667, 0.8333, 0.5513], ["N", 0.0, 0.0, 0.5513], ["N", 0.1667, 0.3333, 0.5513], ["N", 0.3333, 0.6667, 0.5513], ["N", 0.3333, 0.1667, 0.5513], ["N", 0.5, 0.5, 0.5513], ["N", 0.6667, 0.8333, 0.5513], ["N", 0.5, 0.0, 0.5513], ["N", 0.6667, 0.3333, 0.5513], ["N", 0.8333, 0.6667, 0.5513], ["N", 0.8333, 0.1667, 0.5513], ["Ga", 0.0, 0.5, 0.5078], ["Ga", 0.1667, 0.8333, 0.5078], ["Ga", 0.0, 0.0, 0.5078], ["Ga", 0.1667, 0.3333, 0.5078], ["Ga", 0.3333, 0.6667, 0.5078], ["Ga", 0.3333, 0.1667, 0.5078], ["Ga", 0.5, 0.5, 0.5078], ["Ga", 0.6667, 0.8333, 0.5078], ["Ga", 0.5, 0.0, 0.5078], ["Ga", 0.6667, 0.3333, 0.5078], ["Ga", 0.8333, 0.6667, 0.5078], ["Ga", 0.8333, 0.1667, 0.5078], ["N", 0.1667, 0.6667, 0.4936], ["N", 0.3333, 1.0, 0.4936], ["N", 0.1667, 0.1667, 0.4936], ["N", 0.3333, 0.5, 0.4936], ["N", 0.5, 0.8333, 0.4936], ["N", 0.5, 0.3333, 0.4936], ["N", 0.6667, 0.6667, 0.4936], ["N", 0.8333, 1.0, 0.4936], ["N", 0.6667, 0.1667, 0.4936], ["N", 0.8333, 0.5, 0.4936], ["N", 0.0, 0.8333, 0.4936], ["N", 1.0, 0.3333, 0.4936], ["Ga", 0.1667, 0.6667, 0.4501], ["Ga", 0.3333, 1.0, 0.4501], ["Ga", 0.1667, 0.1667, 0.4501], ["Ga", 0.3333, 0.5, 0.4501], ["Ga", 0.5, 0.8333, 0.4501], ["Ga", 0.5, 0.3333, 0.4501], ["Ga", 0.6667, 0.6667, 0.4501], ["Ga", 0.8333, 1.0, 0.4501], ["Ga", 0.6667, 0.1667, 0.4501], ["Ga", 0.8333, 0.5, 0.4501], ["Ga", 0.0, 0.8333, 0.4501], ["Ga", 1.0, 0.3333, 0.4501], ["N", 0.0, 0.5, 0.4359], ["N", 0.1667, 0.8333, 0.4359], ["N", 0.0, 0.0, 0.4359], ["N", 0.1667, 0.3333, 0.4359], ["N", 0.3333, 0.6667, 0.4359], ["N", 0.3333, 0.1667, 0.4359], ["N", 0.5, 0.5, 0.4359], ["N", 0.6667, 0.8333, 0.4359], ["N", 0.5, 0.0, 0.4359], ["N", 0.6667, 0.3333, 0.4359], ["N", 0.8333, 0.6667, 0.4359], ["N", 0.8333, 0.1667, 0.4359], ["Ga", 0.0, 0.5, 0.3924], ["Ga", 0.1667, 0.8333, 0.3924], ["Ga", 0.0, 0.0, 0.3924], ["Ga", 0.1667, 0.3333, 0.3924], ["Ga", 0.3333, 0.6667, 0.3924], ["Ga", 0.3333, 0.1667, 0.3924], ["Ga", 0.5, 0.5, 0.3924], ["Ga", 0.6667, 0.8333, 0.3924], ["Ga", 0.5, 0.0, 0.3924], ["Ga", 0.6667, 0.3333, 0.3924], ["Ga", 0.8333, 0.6667, 0.3924], ["Ga", 0.8333, 0.1667, 0.3924], ["N", 0.1667, 0.6667, 0.3782], ["N", 0.3333, 1.0, 0.3782], ["N", 0.1667, 0.1667, 0.3782], ["N", 0.3333, 0.5, 0.3782], ["N", 0.5, 0.8333, 0.3782], ["N", 0.5, 0.3333, 0.3782], ["N", 0.6667, 0.6667, 0.3782], ["N", 0.8333, 1.0, 0.3782], ["N", 0.6667, 0.1667, 0.3782], ["N", 0.8333, 0.5, 0.3782], ["N", 0.0, 0.8333, 0.3782], ["N", 1.0, 0.3333, 0.3782], ["H", 0.3333, 1.0, 0.3556], ["H", 0.1667, 0.1667, 0.3556], ["H", 0.3333, 0.5, 0.3556], ["H", 0.5, 0.8333, 0.3556], ["H", 0.6667, 0.6667, 0.3556], ["H", 0.6667, 0.1667, 0.3556], ["H", 0.8333, 0.5, 0.3556], ["H", 0.0, 0.8333, 0.3556], ["H", 1.0, 0.3333, 0.3556], ["Ga", 0.0017, 0.4977, 0.0011], ["Ga", 0.1721, 0.8378, 0.0026], ["Ga", 0.0018, 0.0035, 0.9995], ["Ga", 0.1664, 0.3331, 0.9995], ["Ga", 0.3342, 0.6683, 0.9995], ["Ga", 0.3334, 0.1684, 0.9991], ["Ga", 0.4992, 0.5017, 0.0011], ["Ga", 0.6657, 0.8355, 0.001], ["Ga", 0.502, 0.0029, 0.0001], ["Ga", 0.6663, 0.3337, 0.9998], ["Ga", 0.8352, 0.669, 0.0001], ["Ga", 0.8332, 0.1687, 0.9991], ["N", 0.1672, 0.6667, 0.0145], ["N", 0.3372, 0.0043, 0.0149], ["N", 0.1668, 0.1682, 0.0141], ["N", 0.3312, 0.5004, 0.0143], ["N", 0.4994, 0.8351, 0.0144], ["N", 0.5007, 0.335, 0.0145], ["N", 0.6689, 0.6685, 0.0139], ["N", 0.8341, 0.0029, 0.0138], ["N", 0.6679, 0.1683, 0.0142], ["N", 0.8347, 0.5018, 0.0133], ["N", 0.0016, 0.8359, 0.0141], ["N", 0.0003, 0.3323, 0.0143], ["Ga", 0.1672, 0.6664, 0.0579], ["Ga", 0.3346, 0.0014, 0.058], ["Ga", 0.167, 0.167, 0.0574], ["Ga", 0.3327, 0.4998, 0.0576], ["Ga", 0.4997, 0.8336, 0.0577], ["Ga", 0.4999, 0.3331, 0.0576], ["Ga", 0.667, 0.6668, 0.0577], ["Ga", 0.8338, 0.0009, 0.0574], ["Ga", 0.667, 0.1668, 0.0575], ["Ga", 0.8333, 0.5001, 0.0575], ["Ga", 0.0, 0.834, 0.0578], ["Ga", 0.0002, 0.3327, 0.0577], ["N", 0.0, 0.5, 0.0719], ["N", 0.1667, 0.8333, 0.0719], ["N", 0.0, 0.0, 0.0719], ["N", 0.1667, 0.3333, 0.0719], ["N", 0.3333, 0.6667, 0.0719], ["N", 0.3333, 0.1667, 0.0719], ["N", 0.5, 0.5, 0.0719], ["N", 0.6667, 0.8333, 0.0719], ["N", 0.5, 0.0, 0.0719], ["N", 0.6667, 0.3333, 0.0719], ["N", 0.8333, 0.6667, 0.0719], ["N", 0.8333, 0.1667, 0.0719], ["Ga", 0.0, 0.5, 0.1154], ["Ga", 0.1667, 0.8333, 0.1154], ["Ga", 0.0, 0.0, 0.1154], ["Ga", 0.1667, 0.3333, 0.1154], ["Ga", 0.3333, 0.6667, 0.1154], ["Ga", 0.3333, 0.1667, 0.1154], ["Ga", 0.5, 0.5, 0.1154], ["Ga", 0.6667, 0.8333, 0.1154], ["Ga", 0.5, 0.0, 0.1154], ["Ga", 0.6667, 0.3333, 0.1154], ["Ga", 0.8333, 0.6667, 0.1154], ["Ga", 0.8333, 0.1667, 0.1154], ["N", 0.1667, 0.6667, 0.1296], ["N", 0.3333, 1.0, 0.1296], ["N", 0.1667, 0.1667, 0.1296], ["N", 0.3333, 0.5, 0.1296], ["N", 0.5, 0.8333, 0.1296], ["N", 0.5, 0.3333, 0.1296], ["N", 0.6667, 0.6667, 0.1296], ["N", 0.8333, 1.0, 0.1296], ["N", 0.6667, 0.1667, 0.1296], ["N", 0.8333, 0.5, 0.1296], ["N", 0.0, 0.8333, 0.1296], ["N", 1.0, 0.3333, 0.1296], ["Ga", 0.1667, 0.6667, 0.1731], ["Ga", 0.3333, 1.0, 0.1731], ["Ga", 0.1667, 0.1667, 0.1731], ["Ga", 0.3333, 0.5, 0.1731], ["Ga", 0.5, 0.8333, 0.1731], ["Ga", 0.5, 0.3333, 0.1731], ["Ga", 0.6667, 0.6667, 0.1731], ["Ga", 0.8333, 1.0, 0.1731], ["Ga", 0.6667, 0.1667, 0.1731], ["Ga", 0.8333, 0.5, 0.1731], ["Ga", 0.0, 0.8333, 0.1731], ["Ga", 1.0, 0.3333, 0.1731], ["N", 0.0, 0.5, 0.1873], ["N", 0.1667, 0.8333, 0.1873], ["N", 0.0, 0.0, 0.1873], ["N", 0.1667, 0.3333, 0.1873], ["N", 0.3333, 0.6667, 0.1873], ["N", 0.3333, 0.1667, 0.1873], ["N", 0.5, 0.5, 0.1873], ["N", 0.6667, 0.8333, 0.1873], ["N", 0.5, 0.0, 0.1873], ["N", 0.6667, 0.3333, 0.1873], ["N", 0.8333, 0.6667, 0.1873], ["N", 0.8333, 0.1667, 0.1873], ["Ga", 0.0, 0.5, 0.2307], ["Ga", 0.1667, 0.8333, 0.2307], ["Ga", 0.0, 0.0, 0.2307], ["Ga", 0.1667, 0.3333, 0.2307], ["Ga", 0.3333, 0.6667, 0.2307], ["Ga", 0.3333, 0.1667, 0.2307], ["Ga", 0.5, 0.5, 0.2307], ["Ga", 0.6667, 0.8333, 0.2307], ["Ga", 0.5, 0.0, 0.2307], ["Ga", 0.6667, 0.3333, 0.2307], ["Ga", 0.8333, 0.6667, 0.2307], ["Ga", 0.8333, 0.1667, 0.2307], ["N", 0.1667, 0.6667, 0.245], ["N", 0.3333, 1.0, 0.245], ["N", 0.1667, 0.1667, 0.245], ["N", 0.3333, 0.5, 0.245], ["N", 0.5, 0.8333, 0.245], ["N", 0.5, 0.3333, 0.245], ["N", 0.6667, 0.6667, 0.245], ["N", 0.8333, 1.0, 0.245], ["N", 0.6667, 0.1667, 0.245], ["N", 0.8333, 0.5, 0.245], ["N", 0.0, 0.8333, 0.245], ["N", 1.0, 0.3333, 0.245], ["H", 0.3333, 1.0, 0.2676], ["H", 0.1667, 0.1667, 0.2676], ["H", 0.3333, 0.5, 0.2676], ["H", 0.5, 0.8333, 0.2676], ["H", 0.6667, 0.6667, 0.2676], ["H", 0.6667, 0.1667, 0.2676], ["H", 0.8333, 0.5, 0.2676], ["H", 0.0, 0.8333, 0.2676], ["H", 1.0, 0.3333, 0.2676], ["O", 0.6401, 0.4748, 0.902], ["O", 0.989, 0.1641, 0.9049], ["O", 0.292, 0.999, 0.7856], ["Zr", 0.4875, 0.4597, 0.805], ["Sc", 0.8071, 0.017, 0.8771], ["Zr", 0.8185, 0.5524, 0.8816], ["O", 0.2672, 0.8163, 0.8496], ["O", 0.6878, 0.023, 0.7124], ["Sc", 0.5965, 0.0034, 0.7537], ["O", 0.1992, 0.4966, 0.7266], ["N", 0.3318, 0.337, 0.9088], ["O", 0.8183, 0.2785, 0.8108], ["Sc", 0.3607, 0.108, 0.7493], ["Sc", 0.516, 0.9689, 0.872], ["N", 0.8554, 0.9931, 0.8321], ["O", 0.8459, 0.3398, 0.9037], ["O", 0.5064, 0.5109, 0.6657], ["Zr", 0.9373, 0.177, 0.8059], ["Zr", 0.0256, 0.6727, 0.9416], ["O", 0.1671, 0.4714, 0.9037], ["O", 0.351, 0.2638, 0.7699], ["O", 0.2725, 0.1866, 0.8595], ["O", 0.1773, 0.9938, 0.9096], ["N", 0.9825, 0.711, 0.8002], ["Sc", 0.3343, 0.9901, 0.688], ["O", 0.2018, 0.0066, 0.7165], ["O", 0.0106, 0.5, 0.959], ["Sc", 0.3336, 0.5053, 0.9339], ["Sc", 0.0113, 0.8116, 0.6935], ["Sc", 0.375, 0.6795, 0.7511], ["O", 0.8307, 0.6836, 0.6666], ["O", 0.0013, 0.0011, 0.6654], ["O", 0.7175, 0.1311, 0.8588], ["Zr", 0.4915, 0.3392, 0.9363], ["O", 0.155, 0.3309, 0.9574], ["O", 0.8348, 0.1972, 0.9581], ["Sc", 0.2377, 0.9824, 0.8683], ["Sc", 0.5033, 0.8379, 0.6896], ["Sc", 0.6849, 0.1871, 0.687], ["N", 0.3392, 0.6784, 0.6663], ["O", 0.6659, 0.836, 0.9598], ["O", 0.9927, 0.0026, 0.9581], ["Sc", 0.8489, 0.0224, 0.6889], ["Zr", 0.1899, 0.8171, 0.8081], ["Sc", 0.5062, 0.8313, 0.9342], ["O", 0.3196, 0.3282, 0.714], ["O", 0.7938, 0.682, 0.8547], ["O", 0.5825, 0.6635, 0.8196], ["O", 0.8595, 0.6893, 0.9569], ["O", 0.559, 0.8128, 0.7661], ["N", 0.1717, 0.3317, 0.6649], ["O", 0.1859, 0.8352, 0.961], ["O", 0.5058, 0.0059, 0.6648], ["Zr", 0.9942, 0.3237, 0.9292], ["Zr", 0.3096, 0.5031, 0.6876], ["O", 0.5001, 0.6705, 0.7129], ["O", 0.475, 0.4643, 0.8559], ["Sc", 0.0053, 0.4959, 0.7272], ["O", 0.409, 0.8816, 0.7256], ["O", 0.5938, 0.848, 0.8555], ["O", 0.67, 0.4691, 0.7854], ["O", 0.1694, 0.8535, 0.6642], ["Zr", 0.6868, 0.3723, 0.7457], ["Zr", 0.5933, 0.6746, 0.8699], ["O", 0.0216, 0.6652, 0.714], ["Sc", 0.1657, 0.1684, 0.6884], ["Zr", 0.1958, 0.505, 0.8121], ["Zr", 0.9154, 0.8337, 0.8231], ["Sc", 0.4981, 0.3357, 0.6869], ["O", 0.4848, 0.4928, 0.9602], ["O", 0.5059, 0.0036, 0.9582], ["O", 0.5583, 0.9836, 0.8049], ["O", 0.8857, 0.465, 0.763], ["O", 0.7966, 0.0569, 0.7728], ["O", 0.3572, 0.85, 0.9047], ["Zr", 0.2474, 0.3621, 0.8682], ["Zr", 0.2077, 0.3176, 0.754], ["O", 0.6462, 0.3218, 0.6626], ["Zr", 0.6756, 0.6704, 0.6957], ["O", 0.0429, 0.2926, 0.8454], ["O", 0.2947, 0.5645, 0.8525], ["O", 0.809, 0.3415, 0.7148], ["Sc", 0.8252, 0.8448, 0.939], ["O", 0.0355, 0.525, 0.8322], ["O", 0.6469, 0.0029, 0.9086], ["O", 0.4511, 0.0899, 0.8534], ["O", 0.4759, 0.6633, 0.9058], ["O", 0.5082, 0.1883, 0.7132], ["O", 0.3628, 0.5095, 0.7739], ["O", 0.8256, 0.1604, 0.6631], ["O", 0.7517, 0.4122, 0.8488], ["Sc", 0.3332, 0.0004, 0.9352], ["O", 0.6381, 0.4893, 0.717], ["O", 0.8424, 0.8419, 0.7155], ["O", 0.2533, 0.681, 0.7871], ["O", 0.5006, 0.1763, 0.9094], ["O", 0.8173, 0.8327, 0.7847], ["Sc", 0.9105, 0.9772, 0.7538], ["O", 0.3344, 0.1624, 0.6646], ["Zr", 0.6584, 0.8699, 0.8073], ["Sc", 0.2148, 0.6641, 0.8803], ["Sc", 0.6686, 0.1781, 0.9319], ["O", 0.0177, 0.1393, 0.7208], ["O", 0.6764, 0.8373, 0.6667], ["Sc", 0.2526, 0.1475, 0.8118], ["Zr", 0.8648, 0.5066, 0.8053], ["O", 0.6534, 0.3246, 0.9588], ["O", 0.4788, 0.278, 0.8203], ["O", 0.5776, 0.1812, 0.767], ["O", 0.3497, 0.6709, 0.9587], ["O", 0.0748, 0.3599, 0.7801], ["O", 0.7722, 0.8318, 0.8968], ["Sc", 0.8787, 0.3227, 0.8574], ["Sc", 0.5979, 0.1694, 0.8161], ["N", 0.3263, 0.1636, 0.9575], ["Sc", 0.4866, 0.2876, 0.8677], ["Sc", 0.1585, 0.1473, 0.9307], ["O", 0.271, 0.3535, 0.8186], ["N", 0.0233, 0.6539, 0.8978], ["O", 0.075, 0.123, 0.7809], ["N", 0.1216, 0.9485, 0.8319]]}, "structure_after_r2scan": {"lattice_angstrom": [[9.567, 5.524, 0.0], [-9.567, 5.524, 0.0], [0.0, 0.0, 45.023]], "sites_fractional": [["Ga", 0.0012, 0.5008, 0.6161], ["Ga", 0.1668, 0.8354, 0.6235], ["Ga", 0.0012, 0.0003, 0.6239], ["Ga", 0.1681, 0.3334, 0.6242], ["Ga", 0.3346, 0.6687, 0.6256], ["Ga", 0.3326, 0.1662, 0.6227], ["Ga", 0.4986, 0.5029, 0.6233], ["Ga", 0.6676, 0.8341, 0.6246], ["Ga", 0.5022, 0.0007, 0.6229], ["Ga", 0.6636, 0.3324, 0.6225], ["Ga", 0.8335, 0.6702, 0.6255], ["Ga", 0.8338, 0.1666, 0.6227], ["N", 0.1677, 0.6693, 0.609], ["N", 0.335, 0.0003, 0.609], ["N", 0.1663, 0.165, 0.6086], ["N", 0.3336, 0.5024, 0.6087], ["N", 0.5028, 0.8348, 0.6093], ["N", 0.4983, 0.3355, 0.6089], ["N", 0.6678, 0.668, 0.6098], ["N", 0.8341, 0.9995, 0.6094], ["N", 0.6677, 0.168, 0.6085], ["N", 0.8329, 0.5025, 0.6099], ["N", 0.9991, 0.8327, 0.6094], ["N", 0.0, 0.3333, 0.6085], ["Ga", 0.1693, 0.6691, 0.5652], ["Ga", 0.3339, 0.0004, 0.5657], ["Ga", 0.1665, 0.1662, 0.5658], ["Ga", 0.3336, 0.5005, 0.566], ["Ga", 0.5007, 0.8334, 0.5661], ["Ga", 0.4989, 0.3337, 0.5657], ["Ga", 0.6666, 0.6671, 0.5662], ["Ga", 0.8333, 0.9991, 0.566], ["Ga", 0.6665, 0.1663, 0.5655], ["Ga", 0.8317, 0.5008, 0.5653], ["Ga", 0.9997, 0.8335, 0.5661], ["Ga", 0.0004, 0.3316, 0.5649], ["N", 0.0, 0.5, 0.5513], ["N", 0.1667, 0.8333, 0.5513], ["N", 0.0, 0.0, 0.5513], ["N", 0.1667, 0.3333, 0.5513], ["N", 0.3333, 0.6667, 0.5513], ["N", 0.3333, 0.1667, 0.5513], ["N", 0.5, 0.5, 0.5513], ["N", 0.6667, 0.8333, 0.5513], ["N", 0.5, 0.0, 0.5513], ["N", 0.6667, 0.3333, 0.5513], ["N", 0.8333, 0.6667, 0.5513], ["N", 0.8333, 0.1667, 0.5513], ["Ga", 0.0, 0.5, 0.5078], ["Ga", 0.1667, 0.8333, 0.5078], ["Ga", 0.0, 0.0, 0.5078], ["Ga", 0.1667, 0.3333, 0.5078], ["Ga", 0.3333, 0.6667, 0.5078], ["Ga", 0.3333, 0.1667, 0.5078], ["Ga", 0.5, 0.5, 0.5078], ["Ga", 0.6667, 0.8333, 0.5078], ["Ga", 0.5, 0.0, 0.5078], ["Ga", 0.6667, 0.3333, 0.5078], ["Ga", 0.8333, 0.6667, 0.5078], ["Ga", 0.8333, 0.1667, 0.5078], ["N", 0.1667, 0.6667, 0.4936], ["N", 0.3333, 1.0, 0.4936], ["N", 0.1667, 0.1667, 0.4936], ["N", 0.3333, 0.5, 0.4936], ["N", 0.5, 0.8333, 0.4936], ["N", 0.5, 0.3333, 0.4936], ["N", 0.6667, 0.6667, 0.4936], ["N", 0.8333, 1.0, 0.4936], ["N", 0.6667, 0.1667, 0.4936], ["N", 0.8333, 0.5, 0.4936], ["N", 0.0, 0.8333, 0.4936], ["N", 1.0, 0.3333, 0.4936], ["Ga", 0.1667, 0.6667, 0.4501], ["Ga", 0.3333, 1.0, 0.4501], ["Ga", 0.1667, 0.1667, 0.4501], ["Ga", 0.3333, 0.5, 0.4501], ["Ga", 0.5, 0.8333, 0.4501], ["Ga", 0.5, 0.3333, 0.4501], ["Ga", 0.6667, 0.6667, 0.4501], ["Ga", 0.8333, 1.0, 0.4501], ["Ga", 0.6667, 0.1667, 0.4501], ["Ga", 0.8333, 0.5, 0.4501], ["Ga", 0.0, 0.8333, 0.4501], ["Ga", 1.0, 0.3333, 0.4501], ["N", 0.0, 0.5, 0.4359], ["N", 0.1667, 0.8333, 0.4359], ["N", 0.0, 0.0, 0.4359], ["N", 0.1667, 0.3333, 0.4359], ["N", 0.3333, 0.6667, 0.4359], ["N", 0.3333, 0.1667, 0.4359], ["N", 0.5, 0.5, 0.4359], ["N", 0.6667, 0.8333, 0.4359], ["N", 0.5, 0.0, 0.4359], ["N", 0.6667, 0.3333, 0.4359], ["N", 0.8333, 0.6667, 0.4359], ["N", 0.8333, 0.1667, 0.4359], ["Ga", 0.0, 0.5, 0.3924], ["Ga", 0.1667, 0.8333, 0.3924], ["Ga", 0.0, 0.0, 0.3924], ["Ga", 0.1667, 0.3333, 0.3924], ["Ga", 0.3333, 0.6667, 0.3924], ["Ga", 0.3333, 0.1667, 0.3924], ["Ga", 0.5, 0.5, 0.3924], ["Ga", 0.6667, 0.8333, 0.3924], ["Ga", 0.5, 0.0, 0.3924], ["Ga", 0.6667, 0.3333, 0.3924], ["Ga", 0.8333, 0.6667, 0.3924], ["Ga", 0.8333, 0.1667, 0.3924], ["N", 0.1667, 0.6667, 0.3782], ["N", 0.3333, 1.0, 0.3782], ["N", 0.1667, 0.1667, 0.3782], ["N", 0.3333, 0.5, 0.3782], ["N", 0.5, 0.8333, 0.3782], ["N", 0.5, 0.3333, 0.3782], ["N", 0.6667, 0.6667, 0.3782], ["N", 0.8333, 1.0, 0.3782], ["N", 0.6667, 0.1667, 0.3782], ["N", 0.8333, 0.5, 0.3782], ["N", 0.0, 0.8333, 0.3782], ["N", 1.0, 0.3333, 0.3782], ["H", 0.3333, 1.0, 0.3556], ["H", 0.1667, 0.1667, 0.3556], ["H", 0.3333, 0.5, 0.3556], ["H", 0.5, 0.8333, 0.3556], ["H", 0.6667, 0.6667, 0.3556], ["H", 0.6667, 0.1667, 0.3556], ["H", 0.8333, 0.5, 0.3556], ["H", 0.0, 0.8333, 0.3556], ["H", 1.0, 0.3333, 0.3556], ["Ga", 0.0008, 0.4954, 0.0008], ["Ga", 0.1713, 0.8357, 0.0024], ["Ga", 0.0005, 0.001, 0.9994], ["Ga", 0.1652, 0.3307, 0.9993], ["Ga", 0.3331, 0.6657, 0.9994], ["Ga", 0.3323, 0.1661, 0.9988], ["Ga", 0.498, 0.4991, 0.0009], ["Ga", 0.6648, 0.8331, 0.0007], ["Ga", 0.5011, 0.0004, 0.9997], ["Ga", 0.6652, 0.3313, 0.9995], ["Ga", 0.8345, 0.6668, 0.0], ["Ga", 0.832, 0.1665, 0.9989], ["N", 0.1664, 0.6645, 0.0145], ["N", 0.3366, 0.0021, 0.0148], ["N", 0.1656, 0.166, 0.0141], ["N", 0.3304, 0.4981, 0.0143], ["N", 0.4987, 0.8329, 0.0143], ["N", 0.5, 0.333, 0.0145], ["N", 0.668, 0.6663, 0.0138], ["N", 0.833, 0.0007, 0.0138], ["N", 0.6669, 0.1662, 0.0141], ["N", 0.8339, 0.4996, 0.0133], ["N", 0.0009, 0.8339, 0.0141], ["N", 0.9993, 0.3302, 0.0143], ["Ga", 0.167, 0.6661, 0.0577], ["Ga", 0.3346, 0.0012, 0.0578], ["Ga", 0.1668, 0.1668, 0.0573], ["Ga", 0.3325, 0.4995, 0.0574], ["Ga", 0.4996, 0.8335, 0.0575], ["Ga", 0.4998, 0.3328, 0.0574], ["Ga", 0.6669, 0.6665, 0.0575], ["Ga", 0.8336, 0.0007, 0.0572], ["Ga", 0.6668, 0.1665, 0.0573], ["Ga", 0.8331, 0.4998, 0.0573], ["Ga", 1.0, 0.8338, 0.0576], ["Ga", 0.0, 0.3325, 0.0575], ["N", 0.0, 0.5, 0.0719], ["N", 0.1667, 0.8333, 0.0719], ["N", 0.0, 0.0, 0.0719], ["N", 0.1667, 0.3333, 0.0719], ["N", 0.3333, 0.6667, 0.0719], ["N", 0.3333, 0.1667, 0.0719], ["N", 0.5, 0.5, 0.0719], ["N", 0.6667, 0.8333, 0.0719], ["N", 0.5, 0.0, 0.0719], ["N", 0.6667, 0.3333, 0.0719], ["N", 0.8333, 0.6667, 0.0719], ["N", 0.8333, 0.1667, 0.0719], ["Ga", 0.0, 0.5, 0.1154], ["Ga", 0.1667, 0.8333, 0.1154], ["Ga", 0.0, 0.0, 0.1154], ["Ga", 0.1667, 0.3333, 0.1154], ["Ga", 0.3333, 0.6667, 0.1154], ["Ga", 0.3333, 0.1667, 0.1154], ["Ga", 0.5, 0.5, 0.1154], ["Ga", 0.6667, 0.8333, 0.1154], ["Ga", 0.5, 0.0, 0.1154], ["Ga", 0.6667, 0.3333, 0.1154], ["Ga", 0.8333, 0.6667, 0.1154], ["Ga", 0.8333, 0.1667, 0.1154], ["N", 0.1667, 0.6667, 0.1296], ["N", 0.3333, 1.0, 0.1296], ["N", 0.1667, 0.1667, 0.1296], ["N", 0.3333, 0.5, 0.1296], ["N", 0.5, 0.8333, 0.1296], ["N", 0.5, 0.3333, 0.1296], ["N", 0.6667, 0.6667, 0.1296], ["N", 0.8333, 1.0, 0.1296], ["N", 0.6667, 0.1667, 0.1296], ["N", 0.8333, 0.5, 0.1296], ["N", 0.0, 0.8333, 0.1296], ["N", 1.0, 0.3333, 0.1296], ["Ga", 0.1667, 0.6667, 0.1731], ["Ga", 0.3333, 1.0, 0.1731], ["Ga", 0.1667, 0.1667, 0.1731], ["Ga", 0.3333, 0.5, 0.1731], ["Ga", 0.5, 0.8333, 0.1731], ["Ga", 0.5, 0.3333, 0.1731], ["Ga", 0.6667, 0.6667, 0.1731], ["Ga", 0.8333, 1.0, 0.1731], ["Ga", 0.6667, 0.1667, 0.1731], ["Ga", 0.8333, 0.5, 0.1731], ["Ga", 0.0, 0.8333, 0.1731], ["Ga", 1.0, 0.3333, 0.1731], ["N", 0.0, 0.5, 0.1873], ["N", 0.1667, 0.8333, 0.1873], ["N", 0.0, 0.0, 0.1873], ["N", 0.1667, 0.3333, 0.1873], ["N", 0.3333, 0.6667, 0.1873], ["N", 0.3333, 0.1667, 0.1873], ["N", 0.5, 0.5, 0.1873], ["N", 0.6667, 0.8333, 0.1873], ["N", 0.5, 0.0, 0.1873], ["N", 0.6667, 0.3333, 0.1873], ["N", 0.8333, 0.6667, 0.1873], ["N", 0.8333, 0.1667, 0.1873], ["Ga", 0.0, 0.5, 0.2307], ["Ga", 0.1667, 0.8333, 0.2307], ["Ga", 0.0, 0.0, 0.2307], ["Ga", 0.1667, 0.3333, 0.2307], ["Ga", 0.3333, 0.6667, 0.2307], ["Ga", 0.3333, 0.1667, 0.2307], ["Ga", 0.5, 0.5, 0.2307], ["Ga", 0.6667, 0.8333, 0.2307], ["Ga", 0.5, 0.0, 0.2307], ["Ga", 0.6667, 0.3333, 0.2307], ["Ga", 0.8333, 0.6667, 0.2307], ["Ga", 0.8333, 0.1667, 0.2307], ["N", 0.1667, 0.6667, 0.245], ["N", 0.3333, 1.0, 0.245], ["N", 0.1667, 0.1667, 0.245], ["N", 0.3333, 0.5, 0.245], ["N", 0.5, 0.8333, 0.245], ["N", 0.5, 0.3333, 0.245], ["N", 0.6667, 0.6667, 0.245], ["N", 0.8333, 1.0, 0.245], ["N", 0.6667, 0.1667, 0.245], ["N", 0.8333, 0.5, 0.245], ["N", 0.0, 0.8333, 0.245], ["N", 1.0, 0.3333, 0.245], ["H", 0.3333, 1.0, 0.2676], ["H", 0.1667, 0.1667, 0.2676], ["H", 0.3333, 0.5, 0.2676], ["H", 0.5, 0.8333, 0.2676], ["H", 0.6667, 0.6667, 0.2676], ["H", 0.6667, 0.1667, 0.2676], ["H", 0.8333, 0.5, 0.2676], ["H", 0.0, 0.8333, 0.2676], ["H", 1.0, 0.3333, 0.2676], ["O", 0.6404, 0.4817, 0.9025], ["O", 0.9863, 0.1575, 0.9046], ["O", 0.2858, 0.9822, 0.7856], ["Zr", 0.4798, 0.4472, 0.8055], ["Sc", 0.8006, 0.0046, 0.877], ["Zr", 0.8152, 0.5406, 0.8817], ["O", 0.2623, 0.8024, 0.8497], ["O", 0.6872, 0.0184, 0.7126], ["Sc", 0.5945, 0.9956, 0.7542], ["O", 0.1952, 0.4907, 0.7267], ["N", 0.3286, 0.3282, 0.9088], ["O", 0.8117, 0.2663, 0.8106], ["Sc", 0.3584, 0.0888, 0.7494], ["Sc", 0.5089, 0.9534, 0.8708], ["N", 0.848, 0.9807, 0.832], ["O", 0.8401, 0.3288, 0.9034], ["O", 0.5068, 0.5095, 0.6655], ["Zr", 0.929, 0.1637, 0.8056], ["Zr", 0.0247, 0.6686, 0.9417], ["O", 0.1646, 0.4621, 0.904], ["O", 0.3394, 0.2427, 0.7688], ["O", 0.2642, 0.1719, 0.8596], ["O", 0.1735, 0.985, 0.9101], ["N", 0.9747, 0.6973, 0.8002], ["Sc", 0.3348, 0.9869, 0.6881], ["O", 0.1978, 0.0, 0.7158], ["O", 0.0082, 0.495, 0.9589], ["Sc", 0.3304, 0.4983, 0.9338], ["Sc", 0.0115, 0.8071, 0.694], ["Sc", 0.3678, 0.6584, 0.7529], ["O", 0.8304, 0.6822, 0.6665], ["O", 0.0004, 0.0006, 0.6652], ["O", 0.7079, 0.1179, 0.858], ["Zr", 0.4913, 0.3357, 0.9358], ["O", 0.1518, 0.3253, 0.9575], ["O", 0.832, 0.1906, 0.958], ["Sc", 0.2292, 0.9664, 0.8685], ["Sc", 0.5028, 0.8367, 0.6902], ["Sc", 0.6835, 0.1842, 0.6873], ["N", 0.3409, 0.6764, 0.6665], ["O", 0.6639, 0.8303, 0.9597], ["O", 0.9896, 0.9971, 0.9583], ["Sc", 0.8483, 0.0199, 0.6894], ["Zr", 0.1826, 0.8016, 0.8083], ["Sc", 0.5032, 0.8237, 0.9337], ["O", 0.3188, 0.3262, 0.7133], ["O", 0.7918, 0.671, 0.8547], ["O", 0.5792, 0.6504, 0.82], ["O", 0.8589, 0.6855, 0.9573], ["O", 0.5494, 0.803, 0.7662], ["N", 0.1725, 0.3295, 0.6647], ["O", 0.1861, 0.831, 0.9612], ["O", 0.5061, 0.0034, 0.6645], ["Zr", 0.9912, 0.3169, 0.9289], ["Zr", 0.307, 0.4999, 0.6879], ["O", 0.4978, 0.6675, 0.7132], ["O", 0.4678, 0.45, 0.8557], ["Sc", 0.0002, 0.4881, 0.7285], ["O", 0.4106, 0.8994, 0.7242], ["O", 0.5897, 0.8338, 0.8558], ["O", 0.6604, 0.4569, 0.7853], ["O", 0.1685, 0.8504, 0.6641], ["Zr", 0.6789, 0.3633, 0.7456], ["Zr", 0.59, 0.6599, 0.8703], ["O", 0.019, 0.6581, 0.7142], ["Sc", 0.166, 0.1647, 0.6883], ["Zr", 0.1815, 0.4867, 0.813], ["Zr", 0.9104, 0.8219, 0.8227], ["Sc", 0.4963, 0.3339, 0.6871], ["O", 0.4816, 0.4862, 0.9603], ["O", 0.5043, 0.9976, 0.9581], ["O", 0.5525, 0.9712, 0.8058], ["O", 0.8767, 0.4543, 0.7635], ["O", 0.7907, 0.0438, 0.7726], ["O", 0.3527, 0.8425, 0.9047], ["Zr", 0.2399, 0.3478, 0.868], ["Zr", 0.1993, 0.3002, 0.7536], ["O", 0.6446, 0.3184, 0.6626], ["Zr", 0.6735, 0.6669, 0.6957], ["O", 0.0361, 0.2832, 0.8446], ["O", 0.2861, 0.5503, 0.8523], ["O", 0.8066, 0.3377, 0.7148], ["Sc", 0.8229, 0.8386, 0.9389], ["O", 0.0235, 0.5106, 0.8329], ["O", 0.641, 0.994, 0.9081], ["O", 0.4415, 0.0756, 0.8539], ["O", 0.4701, 0.6553, 0.9056], ["O", 0.509, 0.1901, 0.7133], ["O", 0.3594, 0.4937, 0.7738], ["O", 0.8249, 0.1581, 0.6633], ["O", 0.7383, 0.3943, 0.8493], ["Sc", 0.3323, 0.9951, 0.9351], ["O", 0.6374, 0.4872, 0.7169], ["O", 0.8419, 0.8382, 0.7151], ["O", 0.2421, 0.6619, 0.7872], ["O", 0.4997, 0.1737, 0.9095], ["O", 0.8106, 0.8202, 0.7843], ["Sc", 0.9062, 0.9651, 0.7541], ["O", 0.3342, 0.1603, 0.6644], ["Zr", 0.6515, 0.8559, 0.8076], ["Sc", 0.2114, 0.6531, 0.8809], ["Sc", 0.6657, 0.1704, 0.9314], ["O", 0.0209, 0.1361, 0.7214], ["O", 0.6754, 0.8363, 0.6668], ["Sc", 0.2458, 0.1329, 0.8114], ["Zr", 0.8532, 0.4936, 0.8056], ["O", 0.6507, 0.318, 0.9588], ["O", 0.4694, 0.2629, 0.82], ["O", 0.5736, 0.1704, 0.7672], ["O", 0.3474, 0.6647, 0.9588], ["O", 0.0687, 0.3458, 0.7795], ["O", 0.768, 0.8225, 0.897], ["Sc", 0.8694, 0.3091, 0.8571], ["Sc", 0.5904, 0.157, 0.8164], ["N", 0.325, 0.159, 0.9574], ["Sc", 0.4765, 0.2714, 0.8674], ["Sc", 0.1562, 0.14, 0.9306], ["O", 0.2629, 0.3382, 0.8186], ["N", 0.0204, 0.6446, 0.8981], ["O", 0.0677, 0.108, 0.7813], ["N", 0.1162, 0.9344, 0.8316]]}, "definitions": "The barrier for holes is the channel's valence edge less the insulator's, and that for electrons is the insulator's conduction edge less the channel's. By our own rule, the glass's valence edge passes over one filled level for every 20 anions, which in oxides usually puts it 0.2 to 0.7 eV under the highest, and with nitrogen can put it further. Its conduction edge passes over up to as many empty levels that are spread over fewer than ten atoms.", "run_times": ["r²SCAN and HSE06 on the channel's crystal (4 atoms): 11 s on 16 vCPUs (Intel Xeon).", "melt, quench and vibrations of the glass with PET-MAD, 6 runs (105 atoms): 2,000 to 2,181 s each on 4 vCPUs (AMD EPYC).", "r²SCAN relaxation of the glass in the DFT code, 6 runs (105 atoms): 146 to 685 s each on 16 vCPUs (AMD EPYC, Intel Xeon).", "levels of the glass in the DFT code, once with HSE06 and twice with dielectric-dependent PBE0, 6 runs (105 atoms): 254 to 1,085 s each on 16 vCPUs (AMD EPYC, Intel Xeon).", "melt and quench of the insulator on the channel with PET-MAD, 10 runs (289 atoms): 941 to 1,762 s each on 16 vCPUs (AMD EPYC, Intel Xeon).", "r²SCAN relaxation of the stack in the DFT code, 10 runs (379 atoms): 388 to 1,444 s each on 16 vCPUs (AMD EPYC, Intel Xeon)."]}